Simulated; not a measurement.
{"series": "Core levels of the products of the adsorption of compounds of Al on bare monoclinic HfO₂(001)", "what_changes": "the ligands", "about": "These values are gathered from the members' own records, and the series may have further members that aren't given here. A pair of members is compared in the methods that have both. The methods disagree on it if two put it in opposite orders, each by more than any stated margin, and it's otherwise too close to tell if one is within that margin. Signs are counted likewise. A percentage is null where the mean size is within the margin. Agreement between methods doesn't show that they're right.", "quantities": [{"quantity": "Al 2p3/2 binding energy from the clean face's vacuum level, in eV", "methods_and_checks": ["Plane-wave PAW DFT in VASP 6.6.1, as the difference of total energies with and without a core hole, corrected on a surface for the hole's periodic images. Each functional takes the same structure, which r²SCAN+rVV10 in our DFT code relaxed, mostly from a learned potential's proposal. Each element's binding energies are tied to one measured line, so the functionals' agreement on their size shows little, and it's their changes between members that test them. The runs have a frozen core, and on our test molecules r²SCAN's 2p shifts of Al, Si, P and S were on average 6 to 7% larger than all-electron PySCF's, by up to 0.6 eV, and some metals' were off by as large a share or more. A small shift whose initial- and final-state parts nearly cancel can be off by a larger one. A member with unlike atoms of an element gives the sort that its note names. Unless the quantity names an element, that atom can be of another element from one member to the next, as the one that binds comes first. Outside metals each face has its own zero, its vacuum level, so a change of binding energy between faces includes that of their potentials, and spectra wouldn't show it as it stands. Members can differ in their site and coverage, and their own records have the known errors."], "members": [{"member": "AlCl3", "note": "2p3/2 of Al in AlCl2, bonded to 2 Cl, and to 2 O of the surface; its sort is unchecked against measurements", "r²SCAN": 79.46, "HSE06": 79.41, "PBEsol": 79.3}, {"member": "AlMe3", "note": "2p3/2 of Al in C2H6Al, bonded to 2 C, and to 2 O of the surface; its sort is unchecked against measurements", "r²SCAN": 78.83, "HSE06": 78.78, "PBEsol": 78.73}, {"member": "AlMe2(OiPr)", "note": "2p3/2 of Al in C4H10AlO, bonded to O and C, and to 2 O of the surface; its sort is unchecked against measurements", "r²SCAN": 79.21, "HSE06": 79.18, "PBEsol": 79.08}, {"member": "AlEt3", "note": "2p3/2 of Al in C4H10Al, bonded to 2 C, and to 2 O of the surface; its sort is unchecked against measurements", "r²SCAN": 78.53, "HSE06": 78.48, "PBEsol": 78.44}], "agreement": {"margin": 0.1, "all methods": {"on_each_member's_sign": {"agree": 4, "disagree": 0}, "on_each_pair's_order": {"agree": 6, "disagree": 0}}, "HSE06 against r²SCAN": {"on_each_member's_sign": {"agree": 4, "disagree": 0}, "on_each_pair's_order": {"agree": 6, "disagree": 0}, "mean_difference": -0.045, "mean_absolute_difference_as_percent_of_the_mean_size": 0.1, "mean_absolute_difference_in_changes_between_members_as_percent_of_their_mean_size": 1.9}, "PBEsol against r²SCAN": {"on_each_member's_sign": {"agree": 4, "disagree": 0}, "on_each_pair's_order": {"agree": 6, "disagree": 0}, "mean_difference": -0.12, "mean_absolute_difference_as_percent_of_the_mean_size": 0.2, "mean_absolute_difference_in_changes_between_members_as_percent_of_their_mean_size": 7.6}}}, {"quantity": "shift of the named atom's line from the free molecule's, in eV", "methods_and_checks": ["Plane-wave PAW DFT in VASP 6.6.1, as the difference of total energies with and without a core hole, corrected on a surface for the hole's periodic images. Each functional takes the same structure, which r²SCAN+rVV10 in our DFT code relaxed, mostly from a learned potential's proposal. Each element's binding energies are tied to one measured line, so the functionals' agreement on their size shows little, and it's their changes between members that test them. The runs have a frozen core, and on our test molecules r²SCAN's 2p shifts of Al, Si, P and S were on average 6 to 7% larger than all-electron PySCF's, by up to 0.6 eV, and some metals' were off by as large a share or more. A small shift whose initial- and final-state parts nearly cancel can be off by a larger one. A member with unlike atoms of an element gives the sort that its note names. Unless the quantity names an element, that atom can be of another element from one member to the next, as the one that binds comes first. Outside metals each face has its own zero, its vacuum level, so a change of binding energy between faces includes that of their potentials, and spectra wouldn't show it as it stands. Members can differ in their site and coverage, and their own records have the known errors."], "members": [{"member": "AlCl3", "note": "2p3/2 of Al in AlCl2, bonded to 2 Cl, and to 2 O of the surface; counted from free AlCl3's Al bonded to 3 Cl; its sort is unchecked against measurements", "r²SCAN": -3.18, "HSE06": -3.23, "PBEsol": -3.11}, {"member": "AlMe3", "note": "2p3/2 of Al in C2H6Al, bonded to 2 C, and to 2 O of the surface; counted from free AlMe3's Al bonded to 3 C; its sort is unchecked against measurements", "r²SCAN": -0.51, "HSE06": -0.52, "PBEsol": -0.59}, {"member": "AlMe2(OiPr)", "note": "2p3/2 of Al in C4H10AlO, bonded to O and C, and to 2 O of the surface; counted from free AlMe2(OiPr)'s Al bonded to O and 2 C; its sort is unchecked against measurements", "r²SCAN": -0.23, "HSE06": -0.25, "PBEsol": -0.29}, {"member": "AlEt3", "note": "2p3/2 of Al in C4H10Al, bonded to 2 C, and to 2 O of the surface; counted from free AlEt3's Al bonded to 3 C; its sort is unchecked against measurements", "r²SCAN": -0.37, "HSE06": -0.39, "PBEsol": -0.44}], "agreement": {"margin": 0.1, "all methods": {"on_each_member's_sign": {"agree": 4, "disagree": 0}, "on_each_pair's_order": {"agree": 6, "disagree": 0}}, "HSE06 against r²SCAN": {"on_each_member's_sign": {"agree": 4, "disagree": 0}, "on_each_pair's_order": {"agree": 6, "disagree": 0}, "mean_difference": -0.025, "mean_absolute_difference_as_percent_of_the_mean_size": 2.3, "mean_absolute_difference_in_changes_between_members_as_percent_of_their_mean_size": 1.3}, "PBEsol against r²SCAN": {"on_each_member's_sign": {"agree": 4, "disagree": 0}, "on_each_pair's_order": {"agree": 6, "disagree": 0}, "mean_difference": -0.035, "mean_absolute_difference_as_percent_of_the_mean_size": 6.5, "mean_absolute_difference_in_changes_between_members_as_percent_of_their_mean_size": 5.1}}}, {"quantity": "shift from the substrate's own line, of a surface atom that the species has changed, in eV", "methods_and_checks": ["Plane-wave PAW DFT in VASP 6.6.1, as the difference of total energies with and without a core hole, corrected on a surface for the hole's periodic images. Each functional takes the same structure, which r²SCAN+rVV10 in our DFT code relaxed, mostly from a learned potential's proposal. Each element's binding energies are tied to one measured line, so the functionals' agreement on their size shows little, and it's their changes between members that test them. The runs have a frozen core, and on our test molecules r²SCAN's 2p shifts of Al, Si, P and S were on average 6 to 7% larger than all-electron PySCF's, by up to 0.6 eV, and some metals' were off by as large a share or more. A small shift whose initial- and final-state parts nearly cancel can be off by a larger one. A member with unlike atoms of an element gives the sort that its note names. Unless the quantity names an element, that atom can be of another element from one member to the next, as the one that binds comes first. Outside metals each face has its own zero, its vacuum level, so a change of binding energy between faces includes that of their potentials, and spectra wouldn't show it as it stands. Members can differ in their site and coverage, and their own records have the known errors."], "members": [{"member": "AlCl3", "note": "4f7/2 of surface Hf bonded to 5 O, and to Cl of the species; its sort is unchecked against measurements", "r²SCAN": 0.1, "HSE06": 0.1, "PBEsol": 0.1}, {"member": "AlMe3", "note": "4f7/2 of surface Hf bonded to 4 O, and to C of the species; its sort is unchecked against measurements", "r²SCAN": -0.36, "HSE06": -0.38, "PBEsol": -0.29}, {"member": "AlMe2(OiPr)", "note": "4f7/2 of surface Hf bonded to 4 O, and to O and C of the species; its sort is unchecked against measurements", "r²SCAN": 0.04, "HSE06": 0.04, "PBEsol": 0.06}, {"member": "AlEt3", "note": "4f7/2 of surface Hf bonded to 4 O, and to C of the species; its sort is unchecked against measurements", "r²SCAN": -0.34, "HSE06": -0.35, "PBEsol": -0.27}], "agreement": {"margin": 0.1, "all methods": {"on_each_member's_sign": {"agree": 2, "disagree": 0, "too_close_to_tell": 2}, "on_each_pair's_order": {"agree": 4, "disagree": 0, "too_close_to_tell": 2}}, "HSE06 against r²SCAN": {"on_each_member's_sign": {"agree": 2, "disagree": 0, "too_close_to_tell": 2}, "on_each_pair's_order": {"agree": 4, "disagree": 0, "too_close_to_tell": 2}, "mean_difference": -0.0075, "mean_absolute_difference_as_percent_of_the_mean_size": 3.6, "mean_absolute_difference_in_changes_between_members_as_percent_of_their_mean_size": 4.0}, "PBEsol against r²SCAN": {"on_each_member's_sign": {"agree": 2, "disagree": 0, "too_close_to_tell": 2}, "on_each_pair's_order": {"agree": 4, "disagree": 0, "too_close_to_tell": 2}, "mean_difference": 0.04, "mean_absolute_difference_as_percent_of_the_mean_size": 19.0, "mean_absolute_difference_in_changes_between_members_as_percent_of_their_mean_size": 14.8}}}, {"quantity": "C 1s binding energy from the clean face's vacuum level, in eV", "methods_and_checks": ["Plane-wave PAW DFT in VASP 6.6.1, as the difference of total energies with and without a core hole, corrected on a surface for the hole's periodic images. Each functional takes the same structure, which r²SCAN+rVV10 in our DFT code relaxed, mostly from a learned potential's proposal. Each element's binding energies are tied to one measured line, so the functionals' agreement on their size shows little, and it's their changes between members that test them. The runs have a frozen core, and on our test molecules r²SCAN's 2p shifts of Al, Si, P and S were on average 6 to 7% larger than all-electron PySCF's, by up to 0.6 eV, and some metals' were off by as large a share or more. A small shift whose initial- and final-state parts nearly cancel can be off by a larger one. A member with unlike atoms of an element gives the sort that its note names. Unless the quantity names an element, that atom can be of another element from one member to the next, as the one that binds comes first. Outside metals each face has its own zero, its vacuum level, so a change of binding energy between faces includes that of their potentials, and spectra wouldn't show it as it stands. Members can differ in their site and coverage, and their own records have the known errors."], "members": [{"member": "AlMe3", "note": "1s of C in CH3, bonded to 3 H, and to Hf of the surface; its sort is unchecked against measurements", "r²SCAN": 288.24, "HSE06": 288.29, "PBEsol": 288.33}, {"member": "AlMe2(OiPr)", "note": "1s of C in CH3, bonded to 3 H, and to 2 Hf of the surface; its sort is unchecked against measurements", "r²SCAN": 288.71, "HSE06": 288.78, "PBEsol": 288.82}, {"member": "AlEt3", "note": "1s of C in C2H5, bonded to 2 H and C, and to Hf of the surface; its sort is unchecked against measurements", "r²SCAN": 288.47, "HSE06": 288.53, "PBEsol": 288.59}], "agreement": {"margin": 0.1, "all methods": {"on_each_member's_sign": {"agree": 3, "disagree": 0}, "on_each_pair's_order": {"agree": 3, "disagree": 0}}, "HSE06 against r²SCAN": {"on_each_member's_sign": {"agree": 3, "disagree": 0}, "on_each_pair's_order": {"agree": 3, "disagree": 0}, "mean_difference": 0.06, "mean_absolute_difference_as_percent_of_the_mean_size": 0.0, "mean_absolute_difference_in_changes_between_members_as_percent_of_their_mean_size": 4.3}, "PBEsol against r²SCAN": {"on_each_member's_sign": {"agree": 3, "disagree": 0}, "on_each_pair's_order": {"agree": 3, "disagree": 0}, "mean_difference": 0.107, "mean_absolute_difference_as_percent_of_the_mean_size": 0.0, "mean_absolute_difference_in_changes_between_members_as_percent_of_their_mean_size": 6.4}}}]}